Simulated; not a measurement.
{"material": "amorphous SiO₂/largely crystalline HfO₂ with an oxide layer of 50% Lu and 50% Pm", "family": "dipole layers between amorphous silica and largely crystalline hafnia", "design": {"dopant": "Lu", "codopant": "Pm", "share": 50}, "added_cations_1e14_per_cm2": {"Lu": 3.63, "Pm": 3.63}, "method": "Learned potentials made this structure. NEP89 quenched the two films, and PET-MAD relaxed them, and then, with every mass set to 25 u, melted the middle of the stack at 5000 K, held it at 3200 K for 4.5 ps, cooled it to 1400 K in 9 ps and then to 100 K, and relaxed it. r²SCAN in our DFT code at 500 eV (PAW, Γ point, dipole correction) then relaxed it for up to 12 steps, towards 0.12 eV/Å. Atoms tagged 0 stayed where the potentials put them, and those tagged 2 moved as one body. The undoped stacks' and crystalline oxides' values were calculated beforehand in our DFT code, with the same PAW files. A threshold shift is the vacuum step of a blank, which is the same stack with a layer of HfO₂, less this stack's. The learned potential is poor for open 4f shells, so it melted La in place of Pm, and only the DFT relaxation tells the two apart. There Pm is trivalent, with its 4f electrons held in the core, so their levels are left out of the gap.", "check_against_measurements": "This method missed its check: for six elements, differences between mean shifts were 0.32 V off, where 0.25 was allowed and predicting no change gives 0.44. That supports a large change's direction, and not its size. The other quantities are unchecked. No measured shift was compared for Lu. No measured shift was compared for Pm.", "limits": "There is no silicon channel, gate metal or fixed charge, and the layer was put at the interface by hand. The potentials have no explicit long-range electrostatics. PET-MAD's energies favour large dipoles more than r²SCAN's do, so it probably exaggerates differences between layers. The slab's free faces can set its gap. The melt's height is fixed by an assumed volume for each oxide, which the added thickness mostly repeats.", "note": "This is one small glass. Its step scatters from glass to glass by 0.6 to 1.2 V, depending on the layer, so only the mean of many is a prediction. A state's shares are as our DFT code divides it among the atoms, and another division would give other shares.", "caution": "Some of these results are doubtful; see the notes after them.", "zero_of_the_shifts": "The blank only adds HfO₂ to HfO₂, which should shift nothing, yet its vacuum step lies 0.26 ± 0.05 V from that of the stack with no layer, for an unknown cause. So the zero of these shifts is unsure by about that much, and those from the blank were mostly more negative than the measured ones.", "threshold_shift_of_all_cells_V": {"mean": -0.48, "standard_error": 0.073, "cells": 127, "mean_from_the_stack_with_no_layer": -0.215}, "r2SCAN": {"vacuum_step_hafnia_less_silica_eV": -1.646, "slab_gap_eV": 3.961, "highest_filled_state_shares": {"Si": 0.01, "O": 0.89, "Hf": 0.0, "Pm": 0.03, "Lu": 0.06}, "lowest_empty_state_shares": {"Si": 0.0, "O": 0.41, "Hf": 0.59, "Pm": 0.0, "Lu": 0.0}, "threshold_shift_V": -0.286, "largest_force_left_eV_per_angstrom": 0.097, "dopants": {"Lu": {"effective_coordination_number": 5.6, "oxygen_bond_angstrom": 2.219, "share_of_its_oxygens_on_Si": 0.43, "share_of_its_oxygens_on_Hf": 0.52}, "Pm": {"effective_coordination_number": 5.02, "oxygen_bond_angstrom": 2.356, "share_of_its_oxygens_on_Si": 0.68, "share_of_its_oxygens_on_Hf": 0.32}}, "Si_O_Si_bridges": 41, "oxygens_on_one_Si": 14, "O_O_bonds": 0}, "structure_from_the_learned_potentials": {"cell_angstrom": [10.5, 10.5, 29.0], "elements": "Si O O O O Si Si O O O Si O Si O O Si Si O Si Si O O O O O O O Si O O Si O O O O O O O Si O Si Si O O Si O Si O O O O Si O O O O Si O O O Si O O Si O O Si O O Si Si Si O Hf Hf O O O O O O O O Hf O Hf O O O O O Hf O Hf O Hf O O O O O Hf Hf O O Hf Hf O O O O O Hf Hf O O O O Hf Hf O O O O Hf Hf O O O O Hf Hf O O Hf Hf O Hf Hf O O O Hf O Pm Pm O O O O Lu O Lu O O O O Pm Lu Pm O O O Lu", "tags": "00000101101101110010101010110010110000110110010101101101111000011010010022122212111111222121212112212111221211122211112212211211122222211221221111111111111111111111", "positions_angstrom": [[2.89, 8.423, 5.738], [7.888, 6.806, 6.086], [8.286, 2.009, 7.064], [9.665, 8.575, 5.59], [4.387, 8.602, 5.163], [8.765, 7.995, 15.156], [6.776, 9.222, 8.619], [4.05, 3.128, 9.859], [0.432, 4.908, 12.906], [8.072, 8.752, 7.756], [3.158, 9.46, 13.935], [9.948, 3.525, 9.64], [1.938, 3.24, 6.805], [6.953, 10.484, 9.583], [6.585, 4.262, 12.755], [9.372, 5.026, 9.727], [1.843, 8.073, 8.279], [3.144, 2.26, 6.325], [6.689, 4.332, 11.171], [1.388, 6.0, 6.28], [6.264, 10.006, 12.729], [4.971, 0.527, 5.573], [2.732, 9.343, 12.266], [1.742, 9.541, 5.381], [8.119, 4.866, 10.723], [8.966, 5.626, 8.274], [10.454, 5.974, 10.456], [6.759, 3.571, 14.224], [0.643, 9.047, 7.738], [0.4, 2.81, 6.501], [10.44, 2.022, 10.015], [2.182, 4.626, 6.042], [4.203, 7.514, 10.949], [8.042, 4.15, 15.042], [7.006, 9.18, 5.328], [5.868, 2.868, 6.017], [1.496, 6.551, 7.811], [10.315, 5.756, 5.982], [2.744, 8.042, 11.279], [6.339, 7.873, 9.473], [8.16, 8.385, 6.161], [7.189, 8.678, 12.679], [3.553, 6.113, 17.969], [10.125, 0.452, 6.11], [8.85, 5.644, 6.651], [4.039, 0.294, 14.23], [0.329, 9.528, 6.2], [2.031, 8.368, 9.847], [4.987, 1.571, 8.076], [9.585, 1.271, 11.146], [1.803, 6.958, 12.026], [9.874, 1.693, 7.082], [1.524, 2.121, 10.485], [8.473, 9.239, 11.881], [2.157, 7.042, 5.303], [6.377, 2.728, 10.634], [5.712, 7.047, 10.696], [2.183, 4.649, 10.835], [5.652, 5.417, 10.544], [5.635, 9.435, 7.493], [4.702, 1.822, 6.484], [6.578, 3.609, 8.379], [3.113, 8.473, 7.355], [1.05, 5.558, 11.606], [1.696, 9.727, 14.595], [1.97, 3.516, 8.39], [2.444, 3.357, 9.916], [10.328, 1.296, 8.567], [8.047, 4.34, 6.187], [5.46, 2.694, 9.189], [7.188, 3.207, 6.909], [5.518, 9.542, 5.879], [3.516, 2.126, 22.01], [0.016, 0.655, 23.403], [1.77, 7.388, 18.227], [7.012, 2.125, 22.014], [5.261, 4.613, 23.78], [5.267, 7.054, 23.83], [5.269, 8.756, 20.19], [5.268, 9.862, 23.776], [4.997, 1.609, 16.511], [6.788, 8.87, 18.139], [8.804, 8.856, 20.034], [3.494, 9.913, 19.743], [10.293, 1.019, 18.041], [0.012, 5.012, 19.691], [0.013, 4.653, 21.823], [0.01, 7.376, 22.017], [0.021, 9.904, 21.818], [8.67, 3.512, 20.162], [1.768, 9.859, 23.774], [5.273, 7.435, 18.395], [3.513, 4.654, 21.824], [3.503, 4.812, 19.637], [0.014, 2.128, 22.016], [7.066, 4.983, 19.787], [1.766, 1.665, 16.416], [3.514, 7.374, 22.02], [8.762, 4.613, 23.778], [5.233, 6.026, 19.889], [7.018, 7.372, 22.011], [1.573, 2.343, 18.276], [6.945, 5.312, 16.404], [8.501, 6.588, 15.992], [1.768, 1.801, 23.826], [3.517, 0.655, 23.401], [5.404, 2.308, 18.304], [8.76, 7.057, 23.837], [7.156, 1.136, 18.118], [7.026, 3.762, 17.962], [10.404, 3.571, 18.165], [3.52, 9.899, 21.819], [7.014, 5.906, 23.407], [8.762, 3.243, 22.305], [5.329, 3.5, 20.093], [3.566, 8.702, 18.146], [5.549, 6.76, 16.388], [9.678, 0.325, 14.403], [7.013, 0.657, 23.405], [8.764, 8.493, 22.302], [5.062, 0.733, 19.504], [1.762, 4.609, 23.778], [8.768, 9.866, 23.77], [1.822, 6.022, 19.833], [8.767, 2.237, 18.619], [1.763, 8.49, 22.302], [0.355, 8.954, 18.072], [1.756, 8.762, 20.187], [3.485, 3.266, 18.147], [5.262, 1.806, 23.833], [5.263, 3.245, 22.305], [5.267, 8.491, 22.304], [1.758, 7.051, 23.832], [7.014, 9.902, 21.822], [0.009, 5.905, 23.408], [7.0, 10.135, 19.65], [1.743, 3.508, 20.112], [1.765, 3.243, 22.303], [3.511, 5.904, 23.41], [8.801, 6.036, 20.006], [8.762, 1.806, 23.832], [7.015, 4.65, 21.823], [0.044, 10.121, 19.682], [10.01, 7.733, 14.189], [0.301, 5.529, 15.094], [3.447, 2.559, 15.129], [1.936, 0.742, 19.451], [1.734, 7.136, 16.239], [8.785, 0.827, 20.035], [5.554, 4.239, 15.186], [7.5, 0.734, 11.408], [8.934, 9.058, 16.349], [3.585, 6.398, 15.592], [0.018, 6.283, 18.069], [7.101, 6.292, 18.223], [7.424, 8.357, 14.277], [6.634, 1.989, 14.002], [0.085, 9.81, 12.768], [0.303, 10.36, 16.106], [6.198, 0.056, 15.157], [3.888, 8.102, 14.353], [2.482, 4.646, 15.104], [6.571, 7.339, 12.038], [8.83, 7.653, 18.207]]}, "structure_after_r2SCAN": {"cell_angstrom": [10.5, 10.5, 29.0], "elements": "Si O O O O Si Si O O O Si O Si O O Si Si O Si Si O O O O O O O Si O O Si O O O O O O O Si O Si Si O O Si O Si O O O O Si O O O O Si O O O Si O O Si O O Si O O Si Si Si O Hf Hf O O O O O O O O Hf O Hf O O O O O Hf O Hf O Hf O O O O O Hf Hf O O Hf Hf O O O O O Hf Hf O O O O Hf Hf O O O O Hf Hf O O O O Hf Hf O O Hf Hf O Hf Hf O O O Hf O Pm Pm O O O O Lu O Lu O O O O Pm Lu Pm O O O Lu", "tags": "00000101101101110010101010110010110000110110010101101101111000011010010022122212111111222121212112212111221211122211112212211211122222211221221111111111111111111111", "positions_angstrom": [[2.89, 8.423, 5.738], [7.888, 6.806, 6.086], [8.286, 2.009, 7.064], [9.665, 8.575, 5.59], [4.387, 8.602, 5.163], [8.811, 7.984, 14.908], [6.776, 9.222, 8.619], [4.068, 3.097, 9.873], [0.427, 4.91, 12.851], [8.072, 8.752, 7.756], [3.165, 9.755, 13.692], [9.969, 3.521, 9.662], [1.938, 3.24, 6.805], [6.955, 10.479, 9.587], [6.622, 4.212, 12.693], [9.407, 5.031, 9.716], [1.843, 8.073, 8.279], [3.144, 2.26, 6.325], [6.724, 4.308, 11.111], [1.388, 6.0, 6.28], [6.165, 9.882, 12.502], [4.971, 0.527, 5.573], [2.764, 9.382, 12.098], [1.742, 9.541, 5.381], [8.147, 4.884, 10.702], [8.966, 5.626, 8.274], [10.505, 5.986, 10.417], [6.911, 3.343, 14.05], [0.643, 9.047, 7.738], [0.4, 2.81, 6.501], [10.464, 2.014, 10.012], [2.182, 4.626, 6.042], [4.228, 7.45, 10.938], [8.174, 3.968, 14.862], [7.006, 9.18, 5.328], [5.868, 2.868, 6.017], [1.496, 6.551, 7.811], [10.315, 5.756, 5.982], [2.781, 8.013, 11.227], [6.33, 7.846, 9.428], [8.16, 8.385, 6.161], [7.191, 8.632, 12.532], [3.629, 6.129, 17.639], [10.125, 0.452, 6.11], [8.85, 5.644, 6.651], [3.911, 0.691, 13.802], [0.329, 9.528, 6.2], [2.028, 8.343, 9.837], [4.987, 1.571, 8.076], [9.637, 1.217, 11.135], [1.868, 6.943, 12.028], [9.874, 1.693, 7.082], [1.549, 2.108, 10.477], [8.484, 9.227, 11.793], [2.157, 7.042, 5.303], [6.411, 2.706, 10.597], [5.734, 6.988, 10.634], [2.222, 4.64, 10.825], [5.666, 5.363, 10.471], [5.635, 9.435, 7.493], [4.702, 1.822, 6.484], [6.578, 3.609, 8.379], [3.113, 8.473, 7.355], [1.085, 5.555, 11.575], [1.699, 9.807, 14.332], [1.97, 3.516, 8.39], [2.467, 3.342, 9.907], [10.328, 1.296, 8.567], [8.047, 4.34, 6.187], [5.472, 2.678, 9.182], [7.188, 3.207, 6.909], [5.518, 9.542, 5.879], [3.624, 2.097, 21.679], [0.124, 0.627, 23.072], [1.87, 7.403, 17.958], [7.12, 2.097, 21.683], [5.369, 4.584, 23.448], [5.375, 7.025, 23.499], [5.376, 8.708, 19.859], [5.376, 9.834, 23.445], [4.99, 1.429, 16.259], [6.877, 8.828, 17.805], [8.898, 8.826, 19.719], [3.612, 9.891, 19.416], [10.405, 1.01, 17.765], [0.123, 4.978, 19.36], [0.121, 4.625, 21.492], [0.118, 7.348, 21.686], [0.129, 9.876, 21.487], [8.776, 3.481, 19.849], [1.877, 9.831, 23.443], [5.384, 7.397, 18.074], [3.621, 4.625, 21.493], [3.605, 4.789, 19.294], [0.122, 2.099, 21.685], [7.164, 4.934, 19.463], [1.818, 1.735, 16.096], [3.622, 7.346, 21.689], [8.87, 4.584, 23.447], [5.328, 5.99, 19.56], [7.126, 7.344, 21.68], [1.666, 2.319, 17.973], [7.047, 5.213, 16.106], [8.594, 6.515, 15.651], [1.876, 1.773, 23.495], [3.625, 0.627, 23.07], [5.506, 2.245, 17.969], [8.868, 7.029, 23.506], [7.25, 1.099, 17.822], [7.139, 3.701, 17.681], [10.501, 3.547, 17.856], [3.628, 9.871, 21.488], [7.122, 5.878, 23.076], [8.87, 3.214, 21.974], [5.413, 3.464, 19.761], [3.692, 8.697, 17.809], [5.648, 6.655, 16.034], [9.693, 0.325, 14.18], [7.121, 0.629, 23.074], [8.872, 8.464, 21.971], [5.17, 0.703, 19.204], [1.87, 4.581, 23.447], [8.876, 9.837, 23.439], [1.923, 5.998, 19.528], [8.852, 2.214, 18.308], [1.872, 8.462, 21.971], [0.445, 8.936, 17.804], [1.884, 8.721, 19.859], [3.586, 3.261, 17.779], [5.37, 1.777, 23.502], [5.371, 3.216, 21.974], [5.375, 8.462, 21.972], [1.866, 7.023, 23.501], [7.123, 9.874, 21.49], [0.117, 5.877, 23.077], [7.098, 10.097, 19.315], [1.859, 3.484, 19.783], [1.873, 3.215, 21.972], [3.619, 5.876, 23.079], [8.914, 6.0, 19.663], [8.87, 1.777, 23.501], [7.123, 4.622, 21.492], [0.143, 10.111, 19.377], [10.039, 7.762, 13.901], [0.43, 5.683, 14.933], [3.512, 2.713, 15.003], [2.057, 0.706, 19.125], [1.806, 7.292, 15.933], [8.881, 0.803, 19.723], [5.703, 3.909, 15.069], [7.503, 0.771, 11.45], [9.069, 8.983, 16.127], [3.658, 6.618, 15.285], [0.156, 6.239, 17.707], [7.194, 6.239, 17.897], [7.418, 8.421, 14.154], [6.862, 1.783, 13.656], [0.07, 9.797, 12.575], [0.33, 10.387, 15.841], [5.921, -0.081, 14.791], [4.152, 8.65, 14.353], [2.628, 4.835, 14.845], [6.624, 7.238, 11.968], [8.934, 7.605, 17.914]]}, "notes_on_the_results": {"known_limit": "Where our DFT code holds a lanthanide's 4f shell in the core, it uses pslibrary's PAW files with an added f projector. That projector was set by agreement with VASP, so a repeat in VASP isn't wholly independent. "}, "run_times": ["melt and quench of 2 cells with the learned potential PET-MAD, 64 runs (164 atoms): 2,799 to 5,466 s each on 4 vCPUs (AMD EPYC, Intel Xeon).", "r²SCAN relaxation in our DFT code, 128 runs (164 atoms): 192 to 1,588 s each on 16 vCPUs (AMD EPYC, Intel Xeon).", "HSE06 single point in our DFT code, 4 runs (164 atoms): 889 to 1,066 s each on 16 vCPUs (Intel Xeon)."]}